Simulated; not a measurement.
{"formula": "Ca2IrAl3", "space_group": "P6_3/mmc", "property": "plasma frequency and Fermi velocity", "method": {"name": "r²SCAN", "program": "The DFT code and BoltzTraP2 26.3.1", "known_error": "In our tests on 28 metals, its plasma frequencies missed the measured ones by 13% in the median and were mostly too high, most of all in the magnets Fe and FeSn, at 1.7 and 2.6 times the measured."}, "notes": ["BoltzTraP2 interpolated the bands from 1188 irreducible k-points. The sums over the Fermi surface are at 300 K, without spin–orbit coupling. The plasma frequency is Drude's, unscreened. All electrons are taken to have one mean free path λ, which isn't calculated. Correlations that make electrons heavier are left out."], "structure": {"cell": {"a": 5.571, "c": 8.706}, "sites": [["Ca", "4f", "1/3", "2/3", 0.0537], ["Ir", "2a", 0, 0, 0], ["Al", "6h", 0.841, 0.682, 0.25]], "relaxed_in": "r²SCAN", "starting_structure": "a calculated one from the Open Quantum Materials Database"}, "values": {"plasma_frequency_eV": 3.31, "rms_fermi_velocity_1e5_m_per_s": 4.15, "resistivity_times_mean_free_path_1e-16_ohm_m2": 19.7, "lowest_plasma_frequency_eV": 3.14, "highest_plasma_frequency_eV": 3.39, "resistivity_times_mean_free_path_along_best_axis_1e-16_ohm_m2": 18.5, "resistivity_times_mean_free_path_along_worst_axis_1e-16_ohm_m2": 22.5}, "ground_state": {"method": "r²SCAN", "program": "dft", "energy_above_hull_meV_per_atom": 0, "magnetic_order": "none"}, "notes_on_the_results": {"notes": ["The plasma frequency is 3.39 eV in the ab plane and 3.14 along c, with a root mean square of 3.31. On their own k-mesh, these sums have 0.47 states per eV and atom at the Fermi level.", "The resistivity times λ is 18.5 × 10⁻¹⁶ Ω m² in the ab plane and 22.5 along c, with a harmonic mean of 19.7."]}, "run_times": {"this_property": ["r²SCAN single point with band energies (12 atoms, 245 k-points, bands at 48 k-points): 16 s on 4 vCPUs (AMD EPYC).", "r²SCAN single point with band energies, 8 runs (12 atoms, 245 k-points): from 8 s (bands at 198 k-points) to 26 s (bands at 1,188 k-points) on 16 vCPUs (AMD EPYC), summing to 1.9 min.", "BoltzTraP2, band interpolation and Boltzmann transport, 5 runs (12 atoms, 4 bands): from 3 s (48 irreducible k-points) to 13 s (1,188 irreducible k-points) on 4 vCPUs (Intel Xeon), summing to 27 s.", "Together these used 33 vCPU-minutes."]}}